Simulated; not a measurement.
{"formula": "CaCu2GaS4", "space_group": "I-42m", "property": "Bader charges", "method": {"name": "r²SCAN, with Bader's analysis of the density", "program": "our DFT code", "known_error": "In our tests on over 100 crystals, our DFT code's and VASP's mean charges of an element differed by 0.01 e in the median, and by about 0.3 e at most, in perchlorates, where our DFT code's match a calculation with all the electrons."}, "notes": ["A Bader charge is not an oxidation state: in a salt it's usually smaller, and in an alloy it also counts how the atoms share the space.", "Our own script averages the atoms' charges, and gives any maximum of the density on a bond between two like atoms of a non-metal or metalloid to those atoms.", "Electrons between the atoms, as in an electride, count as an atom's unless the density has a maximum there."], "caution": "The crystal's structure or ground state is in some doubt; see the notes after the results.", "values": {"mean_charges_e": {"Ca": 1.56, "Cu": 0.61, "Ga": 1.31, "S": -1.02}, "mean_basin_volumes_Å3": {"Ca": 13.6, "Cu": 14.0, "Ga": 11.3, "S": 24.4}}, "structure": {"cell": {"a": 6.326, "c": 7.528}, "sites": [["Ca", "2a", 0, 0, 0], ["Cu", "4d", 0, 0.5, 0.25], ["Ga", "2b", 0, 0, 0.5], ["S", "8i", 0.2077, 0.2077, 0.3274]], "relaxed_in": "r²SCAN", "starting_structure": "a calculated one from the Alexandria database"}, "ground_state": {"method": "r²SCAN", "program": "our DFT code", "energy_above_hull_meV_per_atom": 97, "magnetic_order": "antiferromagnetic", "kind_of_order_is_decided_in_this_method": false}, "notes_on_the_results": {"notes": ["The remaining notes are on the crystal's structure and ground state.", "The magnetic order is undecided, since the lowest states are too close to rank with confidence. Only some starts reach its moments, and DFT often gives such a metal moments that the real one lacks, so this one's may not be real."]}, "run_times": {"this_property": ["Our DFT code, r²SCAN single point with Bader charges (16 atoms, 288 k-points, spin-polarised): 19 s on 16 vCPUs (AMD EPYC)."]}}